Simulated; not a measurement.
{"formula": "Mn3O5F", "space_group": "C2/m", "property": "band gap", "method": {"name": "HSE06, without phonons or spin–orbit coupling", "program": "dft", "known_error": "In our tests HSE06 and r²SCAN disagreed on which magnets are half-metals, as on Co₂MnSi and Co₂FeSi, and we have no test of one spin's gap against measurement."}, "notes": ["HSE06 exaggerates a metal's splitting of the spins, and can make a half-metal of one that really has no such gap, or no moments.", "The calculation keeps the crystal's symmetry, so it could miss a gap that needs orbitals or charges to order, or atoms to pair.", "The remaining notes are on the crystal's structure and ground state.", "r²SCAN+U can choose the wrong magnetic order, or give one to a crystal that really has none."], "caution": "The crystal's structure or ground state is in some doubt; see the notes after the results.", "values": {"band_gap_eV": 0.0, "gap_of_one_spin_eV": 3.39, "sizes_of_the_largest_moments_within_atomic_spheres_μB": {"Mn": 3.36, "O": 0.11}}, "structure": {"cell": {"a": 8.751, "b": 6.22, "c": 7.041, "beta": 112.95}, "sites": [["Mn", "2a", 0, 0, 0], ["Mn", "2c", 0, 0, 0.5], ["Mn", "4i", 0.3308, 0, 0.3442], ["Mn", "4i", 0.3427, 0, 0.8215], ["O", "4g", 0, 0.3064, 0], ["O", "4i", 0.1042, 0, 0.2987], ["O", "4i", 0.439, 0, 0.6293], ["O", "8j", 0.1679, 0.1939, 0.6699], ["F", "4i", 0.2493, 0, 0.0392]], "relaxed_in": "r²SCAN+U (U = 1.7 eV on Mn)", "starting_structure": "a calculated one from the Materials Project"}, "ground_state": {"method": "r²SCAN+U", "program": "dft", "energy_above_hull_meV_per_atom": 40, "band_gap_eV": 0.0, "magnetic_order": "ferromagnetic", "kind_of_order_is_decided_in_this_method": false}, "notes_on_the_results": {"notes": ["It is a half-metal in HSE06: the minority spin has a gap of 3.39 eV, with the Fermi level about 1.6 eV above the gap's lower edge.", "In r²SCAN+U it is a half-metal too.", "The remaining notes are on the crystal's structure and ground state.", "Another structure of this formula, one from the Materials Project in space group P-1, lies 6 meV per atom below the crystal.", "The crystal comes out as a metal with its U, which suits insulators: a U favours moments, and an order of charges or orbitals that would open a gap can be missed."]}, "run_times": {"this_property": ["HSE06 single point with band energies, 2 runs (18 atoms, 98 k-points, bands at 14 k-points, spin-polarised): 74 s to 1.7 min each on 16 vCPUs (AMD EPYC).", "PBEsol+U single point, 6 runs (18 atoms, 16 k-points, spin-polarised): 9 to 16 s each on 4 vCPUs (Intel Xeon), summing to 68 s.", "PBEsol+U search for the lowest filling of the orbitals (18 atoms, 16 k-points, spin-polarised, light settings): 22 s on 4 vCPUs (Intel Xeon).", "Together these used 52 vCPU-minutes."]}}